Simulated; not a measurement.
{"title": "On HfF₄(100), Hhfac hands one hfac to one Hf atom, and leaves with one of the surface's halogen atoms", "sort": "barrier of a ligand exchange", "process": "A model of a step in thermal atomic layer etching. Materials and reagents are varied systematically, so this pair needn't be a known or workable etch.", "equation": "F* + Hhfac → hfac* + HF", "notation": "A star marks what is bound to the surface. Each gas is the one written molecule, though some would condense or form dimers, as those of Al and Ga do strongly. hfac is hexafluoroacetylacetonate.", "surface": "HfF₄(100). The reacting atom is one of the top Hf atoms, chosen for its low coordination. It starts with 6 F as neighbours, of which 1 F is terminal. Only paths that hand the ligand to that atom were searched.", "series": [{"series": "On fluorides and fluorinated surfaces, Hhfac hands one hfac to a metal atom, and leaves with one of the surface's halogen atoms", "what_changes": "the surface", "here": "HfF₄(100)"}, {"series": "On surfaces of HfF₄, Hhfac hands one hfac to a metal atom, and leaves with one of the surface's halogen atoms", "what_changes": "the face or the site", "here": "HfF₄(100)"}, {"series": "On HfF₄(100), HL hands one L to one Hf atom, and leaves with one of the surface's halogen atoms", "what_changes": "the ligand L", "here": "hfac"}], "method": {"slab": "The slab was cut from the crystal, at r²SCAN+rVV10's lattice, as a stoichiometric and nonpolar one whose ending the learned potential PET-MAD chose. Both its sides were relaxed in r²SCAN+rVV10 before its lowest atoms were held. For this record DFT relaxed all but the 54 held atoms of the slab's 160 (Hf₃₂F₁₂₈), in a periodic cell of 12.51 by 12.51 Å at 104° (1.52 nm²) that is 30 Å high.", "dft": "Plane-wave PAW DFT, with a cutoff of 570 eV (around which the plane waves fade out), the Γ point alone, Gaussian smearing of 0.02 eV and a dipole correction. Each gas is one molecule in a box, at the same cutoff. Structures were converged on r²SCAN+rVV10's own forces, to 0.03 eV/Å unless a doubt says otherwise, by our optimiser, in which a learned potential only chooses the next point. Each energy is then a single point with a search for lower electronic states, magnetic ones included. The values in HSE06-D3(BJ), rev-vdW-DF2, RPBE and ωB97M-V are such single points on r²SCAN+rVV10's structures, and not those methods' own minima or saddles. RPBE has no dispersion term, so can put a state that dispersion binds, as it does a large adsorbed molecule, far too high.", "search": "Paths were searched with the potential PET-MAD (PET-MAD-S 1.6, learned from r²SCAN without spin), with D3(BJ) added. From 30 choices of reacting atoms it relaxed 224 poses with the bonds half made, tried to climb from 44 of them to saddles, and drove the bonds from 20 other starts, and found 15 paths, repeats included. The choices were of these sorts: H goes to a terminal F of the same Hf atom; H goes to a terminal F that isn't bonded to that Hf atom; H goes to a bridging F of the same Hf atom; H goes to a bridging F that isn't bonded to that Hf atom. 2 of the lowest paths were then tried in DFT. The record gives one that runs downhill from the gas if there is one, and otherwise the lowest, preferring those without side reactions. Each saddle has a negative curvature in DFT, and was followed down on both sides. A lower path, or another reaction altogether, may exist. Any barrier between the gas and the path's start wasn't searched for in DFT. Where a path's products lie above its saddle, it was ranked mostly by their energy in the potential. The potential also searched for deeper bound states, from about 30 starts in which the ligand had already passed. By the potential, none was deep enough for its rise to the products to exceed the path's largest.", "zero_point_terms": "They are harmonic, from the vibrations of 12 atoms at and around the reacting bonds, with all the others held. None is given for a value whose free molecule isn't wholly among those atoms.", "warnings": "The optimiser's points go through the program's interface for dynamics, which can warn of a trajectory's energy whenever the search jumps to an unrelated structure. A real change of electronic state at a given structure shows against its single point, and is then listed as a doubt."}, "known_errors": ["This sort missed our check against the temperatures at which chlorosilanes begin to exchange Cl for F on fluoride powders, which tests only an order. Over 14 cases, the path's highest point over the free reagent in r²SCAN+rVV10 put 16 of 22 like pairs (73%) in the measured order, where the mark was 75% and chance gives 50%. No other reagent or sort of surface was tested. Si(CH₃)₄, which doesn't react, lay above SiCl₄ on 5 of the 5 fluorides that have both values, where the mark was 5 of 6. No single step's measured barrier was found.", "A search with twice the effort and another seed led DFT to a highest saddle or a product over 0.1 eV lower in 8 of 28 repeated cases (by up to 1.19 eV), and to another sort of outcome in 3. On bare oxides alone, it found a lower one in 4 of 7. A finer k-mesh changed 14 cases' energies by 0.003 eV on average (0.4% of their mean size), and by at most 0.01.", "Molecules and crystals passed our check of the changes between like cases, against measured or tabulated enthalpies, which include the vibrations that these energies lack. r²SCAN+rVV10's mean errors, with their shares of the enthalpies' mean size, were 0.17 eV (5%) for 19 sublimations of halides, 0.10 eV (9%) for 13 gaseous dimers and adducts, 0.31 eV (33%) for 9 gas reactions that each exchange two to four F for Cl (half of it from InF₃ alone) and 0.33 eV (35%) for 4 reactions that form gaseous acetylacetonates. In the first two groups its values mostly lie above the enthalpies. On r²SCAN+rVV10's structures the four shares were 4, 8, 50 and 52% in HSE06-D3(BJ); 11, 10, 39 and 46% in rev-vdW-DF2; 43, 42, 41 and 53% in RPBE; 4, 5, 35 and 24% in ωB97M-V.", "Energies are electronic ones, extrapolated to no smearing, with no zero-point, thermal or entropy terms and no spin–orbit coupling. They hold for this slab and coverage, and the slab's size wasn't varied for this case."], "reacting_bonds": {"site_and_mechanism": "H goes to a terminal F of the same Hf atom", "bonds_to_form": ["O162–Hf30", "H161–F148"], "bonds_to_break": ["H161–O174"], "bonds_free_to_break_or_stay": ["F148–Hf30"]}, "outcome": "One saddle was found on the path. The step's largest rise is from the path's start to the products apart.", "values": [{"quantity": "barrier", "definition": "The energy of the saddle less that of the path's start.", "eV": {"r²SCAN+rVV10": 0.6, "HSE06-D3(BJ)": 0.62, "rev-vdW-DF2": 0.57, "RPBE": 0.61, "ωB97M-V": 0.6}, "agreement": "The slab's 4 methods with dispersion span 0.05 eV, or 8% of r²SCAN+rVV10's value.", "zero_point_term_to_add_eV": {"r²SCAN+rVV10": -0.09}}, {"quantity": "saddle's energy from the gas", "definition": "The energy of the saddle less that of the reactants apart. It's negative where the saddle lies below the gas's level.", "eV": {"r²SCAN+rVV10": -0.98, "HSE06-D3(BJ)": -0.63, "rev-vdW-DF2": -0.54, "RPBE": 0.93, "ωB97M-V": -0.95}, "agreement": "The slab's 4 methods with dispersion agree on the sign, and span 0.44 eV, or 45% of r²SCAN+rVV10's value. RPBE, without dispersion, has the opposite sign to r²SCAN+rVV10."}, {"quantity": "reverse barrier", "definition": "The energy of the saddle less that of the path's end.", "eV": {"r²SCAN+rVV10": 0.37, "HSE06-D3(BJ)": 0.36, "rev-vdW-DF2": 0.3, "RPBE": 0.27, "ωB97M-V": 0.42}, "agreement": "The slab's 4 methods with dispersion span 0.12 eV, or 32% of r²SCAN+rVV10's value.", "zero_point_term_to_add_eV": {"r²SCAN+rVV10": -0.06}}, {"quantity": "largest rise", "definition": "Each method's own largest rise from one state to a later one, between the reactants and the products, among the states that it calculated. In r²SCAN+rVV10 it's from the path's start to the products apart.", "eV": {"r²SCAN+rVV10": 0.83, "HSE06-D3(BJ)": 0.63, "rev-vdW-DF2": 0.67, "RPBE": 0.93, "ωB97M-V": 0.75}, "agreement": "The slab's 4 methods with dispersion span 0.20 eV, or 24% of r²SCAN+rVV10's value.", "zero_point_term_to_add_eV": {"r²SCAN+rVV10": -0.11}}, {"quantity": "adsorption energy", "definition": "The energy of the path's start less that of the reactants apart. It's negative where the gas binds, before it reacts. Only places near the reacting sites were searched.", "eV": {"r²SCAN+rVV10": -1.58, "HSE06-D3(BJ)": -1.25, "rev-vdW-DF2": -1.11, "RPBE": 0.32, "ωB97M-V": -1.55}, "agreement": "The slab's 4 methods with dispersion agree on the sign, and span 0.47 eV, or 30% of r²SCAN+rVV10's value. RPBE, without dispersion, has the opposite sign to r²SCAN+rVV10."}, {"quantity": "reaction energy", "definition": "The energy of the products apart less that of the reactants apart. It's negative where the step releases energy. The surface after was relaxed from this path's end, and may not be in its lowest form.", "eV": {"r²SCAN+rVV10": -0.75, "HSE06-D3(BJ)": -0.62, "rev-vdW-DF2": -0.45, "RPBE": 0.52, "ωB97M-V": -0.81}, "agreement": "The slab's 4 methods with dispersion agree on the sign, and span 0.36 eV, or 48% of r²SCAN+rVV10's value. RPBE, without dispersion, has the opposite sign to r²SCAN+rVV10."}, {"quantity": "reaction energy before anything leaves", "definition": "The energy of the path's end less that of the reactants apart.", "eV": {"r²SCAN+rVV10": -1.35, "HSE06-D3(BJ)": -0.99, "rev-vdW-DF2": -0.84, "RPBE": 0.66, "ωB97M-V": -1.37}, "agreement": "The slab's 4 methods with dispersion agree on the sign, and span 0.53 eV, or 39% of r²SCAN+rVV10's value. RPBE, without dispersion, has the opposite sign to r²SCAN+rVV10."}, {"quantity": "desorption energy of what leaves", "definition": "The energy of the products apart less that of the path's end. It includes the surface's relaxation afterwards, and no barrier to it was searched for.", "eV": {"r²SCAN+rVV10": 0.59, "HSE06-D3(BJ)": 0.37, "rev-vdW-DF2": 0.39, "RPBE": -0.14, "ωB97M-V": 0.56}, "agreement": "The slab's 4 methods with dispersion agree on the sign, and span 0.22 eV, or 37% of r²SCAN+rVV10's value. RPBE, without dispersion, has the opposite sign to r²SCAN+rVV10.", "zero_point_term_to_add_eV": {"r²SCAN+rVV10": -0.08}}, {"quantity": "reaction energy once the surface has settled", "definition": "The same equation's energy, with the surface after in the lowest form that a separate search found for the ligand on that atom. It was relaxed by DFT, at a cutoff of 570 eV throughout, and no path to it was calculated. This record's doubts don't cover that form.", "eV": {"r²SCAN+rVV10": -0.82, "rev-vdW-DF2": -0.48, "RPBE": 0.56, "HSE06-D3(BJ)": -0.67, "ωB97M-V": -0.87}, "agreement": "The slab's 4 methods with dispersion agree on the sign, and span 0.39 eV, or 48% of r²SCAN+rVV10's value. RPBE, without dispersion, has the opposite sign to r²SCAN+rVV10."}], "rate_constants": {"about": "log₁₀ of rates in s⁻¹ over one saddle at one site, by harmonic transition-state theory. Each takes its method's energies, and r²SCAN+rVV10's quantum vibrations of the atoms that the zero-point terms cover, with those under 50 cm⁻¹ raised to that. The spread is that of the methods with dispersion. It isn't the whole error, since tunnelling, other paths, anharmonic motion and the other atoms' entropy are left out. None is given where a barrier is too low for the theory, or from a molecule that the method binds by under 3kT. They haven't been checked against measurements, and aren't rates of growth or etching.", "tables": [{"of": "From the path's start over the saddle. The molecule can desorb instead, so this doesn't rank gases by how readily they react. The products lie above this saddle, so the whole step can be far slower.", "rates": [{"celsius": 150, "log10_per_second": {"r²SCAN+rVV10": 6.5, "HSE06-D3(BJ)": 6.3, "rev-vdW-DF2": 6.9, "RPBE": null, "ωB97M-V": 6.5}, "spread_in_decades": 0.6}, {"celsius": 250, "log10_per_second": {"r²SCAN+rVV10": 7.7, "HSE06-D3(BJ)": 7.5, "rev-vdW-DF2": 8.0, "RPBE": null, "ωB97M-V": 7.7}, "spread_in_decades": 0.5}, {"celsius": 350, "log10_per_second": {"r²SCAN+rVV10": 8.5, "HSE06-D3(BJ)": 8.4, "rev-vdW-DF2": 8.8, "RPBE": null, "ωB97M-V": 8.5}, "spread_in_decades": 0.4}]}, {"of": "Backwards from the path's end over the saddle. The molecule can desorb instead, so this doesn't rank gases by how readily they react.", "rates": [{"celsius": 150, "log10_per_second": {"r²SCAN+rVV10": 8.6, "HSE06-D3(BJ)": 8.8, "rev-vdW-DF2": 9.5, "RPBE": null, "ωB97M-V": 8.0}, "spread_in_decades": 1.5}, {"celsius": 250, "log10_per_second": {"r²SCAN+rVV10": 9.3, "HSE06-D3(BJ)": 9.4, "rev-vdW-DF2": 10.0, "RPBE": null, "ωB97M-V": 8.8}, "spread_in_decades": 1.2}, {"celsius": 350, "log10_per_second": {"r²SCAN+rVV10": 9.8, "HSE06-D3(BJ)": 9.8, "rev-vdW-DF2": 10.3, "RPBE": null, "ωB97M-V": 9.4}, "spread_in_decades": 0.9}]}]}, "states": {"about": "All of these are r²SCAN+rVV10's, unless a key names another method. An atom's number is its place in the cell, and a bonded neighbour is any atom within about 1.3 times the sum of the covalent radii, which at a saddle can be a mere contact. Energies count from the surface before the step, with any arriving gas far away. An imaginary wavenumber is from DFT's curvature along a direction that the optimiser's model gave, so its size is a lower limit. Stiff vibrations are the harmonic ones above 1300 cm⁻¹, of the atoms around the reacting bonds alone. A slab's gap and edges are those of the whole thin slab at its k-points, surface states and underside included, so they aren't the material's own. Where a molecule has no bound empty level, its LUMO is a state of its box. The dipole is the whole cell's, and is positive where its positive end is on top.", "in_order": [{"state": "the surface before the step", "is": "a minimum", "lengths_Å": {"F148–Hf30": 1.87}, "bonded_neighbours_Å": {"Hf30": "F148 1.87, F128 2.01, F134 2.02, F117 2.02, F139 2.04, F109 2.11", "F148": "Hf30 1.87"}, "bader_charges_e": {"Hf30": 2.91, "F148": -0.66}, "gap_eV": {"r²SCAN+rVV10": 6.04, "HSE06-D3(BJ)": 7.61}, "band_edges_from_the_vacuum_eV": {"r²SCAN+rVV10": {"highest_filled": -10.82, "lowest_empty": -4.78}, "HSE06-D3(BJ)": {"highest_filled": -11.98, "lowest_empty": -4.38}}, "dipole_e_Å": 0.0}, {"state": "the arriving gas", "is": "a molecule of C₅H₂O₂F₆", "lengths_Å": {"H161–O174": 1.01}, "stiff_vibrations_per_cm": [1388, 1543, 1665, 2895], "bonded_neighbours_Å": {"H161": "O174 1.01", "O162": "C163 1.23", "O174": "H161 1.01, C169 1.31"}, "bader_charges_e": {"H161": 0.65, "O162": -1.15, "O174": -1.16}, "homo_lumo_gap_eV": {"r²SCAN+rVV10": 3.76, "HSE06-D3(BJ)": 4.67}}, {"state": "the path's start", "is": "a minimum", "energy_eV": -1.58, "lengths_Å": {"O162–Hf30": 2.13, "H161–F148": 2.9, "H161–O174": 1.01, "F148–Hf30": 1.89}, "stiff_vibrations_per_cm": [1363, 1470, 1622, 3023], "bonded_neighbours_Å": {"Hf30": "F148 1.89, F134 2.07, F117 2.07, F128 2.11, F139 2.11, F109 2.15, O162 2.13, O174 2.70", "F148": "Hf30 1.89", "H161": "O174 1.01", "O162": "C163 1.25, Hf30 2.13", "O174": "H161 1.01, C169 1.30, Hf30 2.70"}, "bader_charges_e": {"Hf30": 2.93, "F148": -0.68, "H161": 0.69, "O162": -1.22, "O174": -1.21, "sum over the atoms from the gas": 0.1}, "gap_eV": {"r²SCAN+rVV10": 3.48, "HSE06-D3(BJ)": 4.36}, "dipole_e_Å": 0.77, "other_bonds_since_the_reactants": "Hf30–O174 formed"}, {"state": "the saddle", "is": "a saddle", "energy_eV": -0.98, "lengths_Å": {"O162–Hf30": 2.21, "H161–F148": 1.3, "H161–O174": 1.1, "F148–Hf30": 2.09}, "angles_deg": {"F148–Hf30–O162": 117, "O174–H161–F148": 131, "Hf30–F148–H161": 86}, "imaginary_wavenumber_per_cm": 495, "stiff_vibrations_per_cm": [1427, 1645, 2107], "bonded_neighbours_Å": {"Hf30": "F134 2.05, F109 2.06, F117 2.06, F139 2.08, F148 2.09, F128 2.09, O162 2.21, O174 2.26", "F148": "Hf30 2.09", "H161": "O174 1.10", "O162": "C163 1.24, Hf30 2.21", "O174": "H161 1.10, C169 1.31, Hf30 2.26"}, "bader_charges_e": {"Hf30": 2.93, "F148": -0.72, "H161": 0.69, "O162": -1.2, "O174": -1.25}, "gap_eV": {"r²SCAN+rVV10": 3.66, "HSE06-D3(BJ)": 4.59}, "dipole_e_Å": 0.89}, {"state": "the path's end", "is": "a minimum", "energy_eV": -1.35, "lengths_Å": {"O162–Hf30": 2.16, "H161–F148": 0.94, "H161–O174": 2.02, "F148–Hf30": 2.43}, "stiff_vibrations_per_cm": [1430, 1620, 3808], "bonded_neighbours_Å": {"Hf30": "F109 2.05, F117 2.05, F134 2.05, F128 2.08, F139 2.10, F148 2.43, O174 2.09, O162 2.16", "F148": "H161 0.94, Hf30 2.43", "H161": "F148 0.94", "O162": "C163 1.25, Hf30 2.16", "O174": "C169 1.28, Hf30 2.09"}, "bader_charges_e": {"Hf30": 2.92, "F148": -0.74, "H161": 0.76, "O162": -1.21, "O174": -1.24}, "gap_eV": {"r²SCAN+rVV10": 3.53, "HSE06-D3(BJ)": 4.4}, "dipole_e_Å": 0.71, "other_bonds_since_the_reactants": "Hf30–O174 formed"}, {"state": "the surface after the step", "is": "a minimum", "lengths_Å": {"O162–Hf30": 2.14}, "stiff_vibrations_per_cm": [1418, 1616], "bonded_neighbours_Å": {"Hf30": "F109 2.03, F134 2.05, F128 2.06, F117 2.06, F139 2.07, O174 2.04, O162 2.14", "O162": "C163 1.26, Hf30 2.14", "O174": "C169 1.28, Hf30 2.04"}, "bader_charges_e": {"Hf30": 2.91, "O162": -1.21, "O174": -1.22}, "gap_eV": {"r²SCAN+rVV10": 3.47, "HSE06-D3(BJ)": 4.33}, "band_edges_from_the_vacuum_eV": {"r²SCAN+rVV10": {"highest_filled": -8.36, "lowest_empty": -4.89}, "HSE06-D3(BJ)": {"highest_filled": -8.9, "lowest_empty": -4.57}}, "dipole_e_Å": 0.53, "other_bonds_since_the_reactants": "Hf30–O174 formed"}, {"state": "the leaving gas", "is": "a molecule of HF", "lengths_Å": {"H161–F148": 0.92}, "stiff_vibrations_per_cm": [4093], "bonded_neighbours_Å": {"F148": "H161 0.92", "H161": "F148 0.92"}, "bader_charges_e": {"F148": -0.72, "H161": 0.72}, "homo_lumo_gap_eV": {"r²SCAN+rVV10": 9.74, "HSE06-D3(BJ)": 10.74}}]}, "structures": {"about": "Positions in Å of the reacting groups and the atoms that hold them, with the vacuum along +z. The minima and saddles are r²SCAN+rVV10's. The slab is periodic in its plane, so two bonded atoms may be printed a cell apart.", "the path's start": "Hf30 4.17 6.52 17.91; F109 5.47 5.91 16.32; F117 3.91 4.47 18.03; F128 5.84 7.80 17.93; F134 3.57 8.34 17.14; F139 2.93 6.07 16.27; F148 2.56 6.59 18.89; H161 3.70 9.13 19.71; O162 5.41 5.87 19.52; C163 6.16 6.26 20.44; C164 7.25 5.25 20.81; F165 6.68 4.23 21.47; F166 7.83 4.77 19.71; F167 8.19 5.78 21.60; C168 6.08 7.48 21.13; C169 5.17 8.46 20.83; C170 5.17 9.77 21.62; F171 4.44 9.59 22.74; F172 6.40 10.12 21.97; F173 4.62 10.75 20.91; O174 4.24 8.31 19.93; H175 6.82 7.69 21.89", "the saddle": "Hf30 4.20 6.53 17.83; F109 5.42 5.96 16.27; F117 3.79 4.54 18.16; F128 5.76 7.91 17.95; F134 3.54 8.32 17.07; F139 2.93 6.06 16.25; F148 2.31 6.69 18.70; H161 2.92 7.26 19.69; O162 5.82 5.68 19.07; C163 6.33 5.93 20.17; C164 7.59 5.11 20.50; F165 7.20 3.99 21.12; F166 8.24 4.79 19.39; F167 8.41 5.77 21.32; C168 5.82 6.79 21.18; C169 4.64 7.43 21.02; C170 3.96 8.23 22.12; F171 2.68 7.85 22.21; F172 4.55 8.03 23.30; F173 4.00 9.53 21.83; O174 3.98 7.44 19.88; H175 6.35 6.88 22.11", "the path's end": "Hf30 4.23 6.51 17.85; F109 5.42 5.98 16.27; F117 3.69 4.57 18.21; F128 5.76 7.92 17.95; F134 3.47 8.30 17.19; F139 2.91 6.07 16.28; F148 1.90 6.58 18.55; H161 1.92 7.03 19.37; O162 5.86 5.61 18.95; C163 6.35 5.86 20.08; C164 7.62 5.07 20.42; F165 7.26 3.93 21.01; F166 8.29 4.79 19.31; F167 8.42 5.74 21.25; C168 5.82 6.73 21.05; C169 4.61 7.34 20.84; C170 3.99 8.25 21.90; F171 2.70 7.94 22.06; F172 4.60 8.13 23.08; F173 4.07 9.52 21.50; O174 3.89 7.23 19.79; H175 6.35 6.88 21.97"}, "run_times": ["search for a molecule's low forms with the learned potential OrbMol-v2, 2 runs (2 to 15 atoms): 16 to 82 s each on 8 vCPUs (AMD EPYC).", "search for the step's paths with the learned potential PET-MAD and D3(BJ) (175 atoms): 8,883 s on 16 vCPUs (AMD EPYC).", "r²SCAN+rVV10 relaxation, with the learned potential PET-MAD choosing the steps, 10 runs (160 to 175 atoms): 63 to 588 s each on 16 vCPUs (AMD EPYC, Intel Xeon).", "r²SCAN+rVV10 single point, with a search for lower electronic states, 13 runs (160 to 175 atoms): 126 to 1,072 s each on 16 vCPUs (AMD EPYC, Intel Xeon).", "r²SCAN+rVV10 relaxation of a molecule in the DFT code, with the learned potential PET-MAD choosing the steps, 3 runs (2 to 15 atoms): 15 to 44 s each on 8 vCPUs (AMD EPYC).", "r²SCAN+rVV10 single point of a molecule in the DFT code, with a search for lower electronic states, 4 runs (2 to 15 atoms): 14 to 38 s each on 8 vCPUs (AMD EPYC).", "r²SCAN+rVV10 search for saddles and their ends in the DFT code, with the learned potential PET-MAD choosing the steps (175 atoms): 1,174 s on 16 vCPUs (AMD EPYC).", "rev-vdW-DF2 single point of a molecule in the DFT code, with a search for lower electronic states, 3 runs (2 to 15 atoms): 14 to 22 s each on 8 vCPUs (AMD EPYC).", "RPBE single point of a molecule in the DFT code, with a search for lower electronic states, 3 runs (2 to 15 atoms): 8 to 12 s each on 8 vCPUs (AMD EPYC).", "HSE06-D3(BJ) single point of a molecule in the DFT code, with a search for lower electronic states, 2 runs (15 atoms): 17 to 19 s each on one H200.", "ωB97M-V single point of a molecule in the DFT code, with a search for lower electronic states, 2 runs (15 atoms): 18 to 22 s each on one H200.", "HSE06-D3(BJ) single point of a molecule in the DFT code, with a search for lower electronic states, 2 runs (2 atoms): 13 to 19 s each on 8 vCPUs (AMD EPYC).", "ωB97M-V single point of a molecule in the DFT code, with a search for lower electronic states, 2 runs (2 atoms): 36 to 66 s each on 8 vCPUs (AMD EPYC).", "rev-vdW-DF2 single point, with a search for lower electronic states, 3 runs (160 to 173 atoms): 76 to 99 s each on 16 vCPUs (AMD EPYC).", "RPBE single point, with a search for lower electronic states, 3 runs (160 to 173 atoms): 57 to 75 s each on 16 vCPUs (AMD EPYC).", "HSE06-D3(BJ) single point, with a search for lower electronic states (160 atoms): 26 s on one H100.", "ωB97M-V single point, with a search for lower electronic states, 3 runs (160 to 173 atoms): 65 to 90 s each on one H200.", "rev-vdW-DF2 single points on 4 structures in the DFT code, with a search for lower electronic states (175 atoms): 475 s on 16 vCPUs (Intel Xeon).", "RPBE single points on 4 structures in the DFT code, with a search for lower electronic states (175 atoms): 526 s on 16 vCPUs (AMD EPYC).", "HSE06-D3(BJ) single points on 4 structures in the DFT code, with a search for lower electronic states (175 atoms): 101 s on one H200.", "ωB97M-V single points on 4 structures in the DFT code, with a search for lower electronic states (175 atoms): 339 s on one H200.", "r²SCAN+rVV10 force constants by finite differences in the DFT code, 5 runs (160 to 175 atoms): 487 to 1,917 s each on 16 vCPUs (AMD EPYC).", "r²SCAN+rVV10 force constants by finite differences in the DFT code, 2 runs (2 to 15 atoms): 41 to 146 s each on 8 vCPUs (AMD EPYC).", "search for bound states with the learned potential PET-MAD and D3(BJ) (175 atoms): 519 s on 16 vCPUs (AMD EPYC).", "HSE06-D3(BJ) single point, with a search for lower electronic states, 2 runs (160 to 173 atoms): 29 to 30 s each on one H200.", "search for low forms with the learned potential PET-MAD and D3(BJ) (173 atoms): 2,423 s on 16 vCPUs (AMD EPYC).", "r²SCAN+rVV10 relaxation of a molecule in the DFT code, with the learned potential OrbMol-v2 choosing the steps, 2 runs (2 to 15 atoms): 12 to 27 s each on 16 vCPUs (AMD EPYC).", "r²SCAN+rVV10 single point of a molecule in the DFT code, with a search for lower electronic states (15 atoms): 29 s on 16 vCPUs (AMD EPYC).", "rev-vdW-DF2 single point of a molecule in the DFT code, with a search for lower electronic states (15 atoms): 20 s on 16 vCPUs (AMD EPYC).", "RPBE single point of a molecule in the DFT code, with a search for lower electronic states (15 atoms): 13 s on 16 vCPUs (AMD EPYC)."]}